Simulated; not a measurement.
{"property": "capture of carriers at a defect's level", "host": "wurtzite GaN", "formula": "GaN", "space_group": "P6_3mc", "defect": "an interstitial Pt", "symbol": "Pt_i", "level": "(+4/+3)", "series": ["Capture at the levels of Pt_i in wurtzite GaN", "Capture at the (+4/+3) level of Pt_i in wurtzite GaN, alone and with a neighbouring defect", "Capture at the (+4/+3) level of interstitials in wurtzite GaN", "Capture at the (+4/+3) level of interstitial Pt, in several hosts"], "method": "Every value is calculated by DFT, and not measured, in our plane-wave PAW DFT code. Each is under its method's name: the screened hybrid HSE06; DD-r²SCAN, which is r²SCAN with a share of 1/ε∞ = 0.184 of unscreened exact exchange; the middle-range hybrid HISS; or plain r²SCAN, whose gap is too narrow. The cell has 156 sites, on r²SCAN's lattice, with one mean-value k-point and smooth cutoffs centred on 480 eV (HSE06 and HISS) and 570 eV (DD-r²SCAN and r²SCAN). Each charge's start came from a search of many sites, shapes and spins in r²SCAN and HSE06. HSE06 relaxed those starts. To find two states that a downhill path joins, one charge's structure is then given the other charge and relaxed. Each method relaxed both states at those spins, and followed each along the line through the minima, with closed shells kept unpolarised. Lower electronic states were searched for at both minima's structures, and not at the other points. The points take a looser SCF tolerance than the default, which moved a test's energy by under 0.2 meV. Where the carrier leaves its orbital on the defect, the difference of the two curves is extended as a straight line. Levels have Kumagai and Oba's correction (Phys. Rev. B 89, 195205), and count from that method's own band edges. The ions beyond the cell are added, as a second vibration that a point charge displaces, to the relaxation energies, Huang–Rhys factors, light, barriers and cross-sections. Cross-sections follow Alkauskas, Yan and Van de Walle (Phys. Rev. B 90, 075202), on each method's anharmonic curves. All take HSE06's electron–phonon coupling with the bands within 26 meV of the edge, uncorrected for the cell's charge, and a point charge's Sommerfeld factor at HSE06's harmonic mean mass. That analysis is by our own code. There is no spin–orbit coupling, dispersion term, vibrational entropy or narrowing of the gap by vibrations.", "lab_check": {"result": "This kind missed most of the marks that were set before it was compared with measurements. Only its levels passed. The figures are HSE06's, mostly for Si, Ge and GaN, and no gate oxide or silicon nitride was checked.", "levels": "Passed in HSE06 and DD-r²SCAN, and missed in the other two. 55 of 57 were found, and missed by 0.13 eV on average (10% of the gap), and by up to 0.67. DD-r²SCAN's missed by 0.13, HISS's by 0.18 and r²SCAN's by 0.28. Differences within a host missed by 0.14 eV, which is 90% of their mean size, though those over 0.2 eV had the right sign in 93% of pairs. The only three in oxides (Ga₂O₃ and ZnO) were all about 0.4 eV too shallow (34 to 71% of their depth). HSE06's gaps of GaN and AlN are 8% too narrow, and the other hybrids' 5 to 16% too wide. Oxides' gaps may be further off.", "relaxation_energies": "Missed. 20 were too large by 0.17 eV on average (53% of the measured mean), as an offset and not a factor, and the other hybrids' were larger still. In GaN about 0.07 eV of that comes from how the measured ones are defined. Changes within a host were good to 28%, and those over 0.1 eV had the right sign in 96% of pairs. Ten phonon energies were 37% too low, largely as they leave out the ions beyond the cell.", "light": "Missed. All 16 energies were too low, by 0.45 eV on average (17%; DD-r²SCAN's missed by 12% and HISS's by 11%) and by up to 1.3 in ZnO, though changes over 0.2 eV within a host all had the right sign. Ten widths in GaN were within 11% on average, but their order was unreliable.", "cross_sections": "Missed badly. 30 of 44 got a value. The 16 that release under three times their relaxation energy were off by a median factor of 10, and by up to 10⁵. The other 14 were off by a median factor of about 6,000, and by up to 10¹⁰ or more, nearly all too low, as were all 7 at attractive centres.", "barriers": "Missed. The cross-sections' own had a value for only 11, which missed by 0.02 eV on average, or as much as their size. Of the 16 classical barriers on the curves, 8 were under 0.1 eV, and the rest were 0.12 to 2.3 eV. So a high barrier or a small cross-section here doesn't show that the real capture is slow."}, "known_error": "A random sample, of 69 levels of 25 defects, was repeated in HSE06 in a cell about twice as large, at one k-point. In gaps over 2 eV the levels moved by 0.3% of the gap on average, the relaxation energies by 1.5% of their mean and the barriers by 5% of theirs. In narrower gaps those were 1.3%, 7% and 27%, the last mostly in a few cases. Cross-sections typically moved under twofold, but at worst by over 10⁵ (in Ge). By the later, fuller set of those repeats, about one in nine distances between the minima, and one in seven Huang–Rhys factors, moved by 10% or more. Searching 26 crossings in all coordinates changed their barriers by about 20% of their mean, and lowered 5 by over 0.1 eV. In a small cell, VASP's HSE06 repeated 172 sums of the two relaxation energies to 0.3% of their mean in the wider gaps, and to 0.5% in the narrower. In one more it ended in another electronic state, and was 55% higher. A barrier that rests on an extended curve is rough. Searching 47 defects again, with three times the random moves, found a state that was over 0.1 eV lower at 5 of their 154 stable charges (3%), all in oxides.", "definitions": "Q is the mass-weighted distance along the straight line from the higher charge's minimum (x = 0) to the lower's (x = 1). A charge's relaxation energy is its energy at the other's structure above its own minimum. Its phonon energy is from the cell's curvature along Q about that minimum, and its Huang–Rhys factor counts the phonons in its relaxation. A barrier on the curves is the least classical energy at which the two states meet, with the carrier at its band's edge. Tunnelling or a crossing off the line can make a real activation energy far lower, and a repulsive centre's field adds to it. Marcus's is (released − λ)²/4λ, for the mean relaxation energy λ, where the two are within twofold. A capture is inverted if it releases more than the final charge's relaxation energy. Light's energies are vertical ones, between the level and that band's edge. They're given where they lie in the gap and both charges keep the carrier on the defect, and don't show that it glows. A width is at half height, for a Gaussian. It takes one vibration along the line for all those in the cell, and so is narrower than they would give wherever soft and stiff ones both take part. A cross-section is for direct capture by many phonons alone, into one final structure, and is the coefficient over √(3kT/m), with the density-of-states mass. It leaves out capture through excited or hydrogen-like states, other vibrations, Auger capture and light, so a real one can be far larger. The carrier is taken to be in its band, though many oxides trap holes by themselves. A host's atom between the sites, with an empty site beside it, has sometimes just swung aside by about 1 Å, with its bonds whole. A small v is a vacancy.", "notes_with_values_in_HSE06_unless_they_name_another_method": ["Some of these results are doubtful; see the notes after them."], "band_gap_eV": {"HSE06": 3.21, "DD-r²SCAN": 3.69, "HISS": 4.06, "r²SCAN": 2.36}, "level_above_valence_band_eV": {"HSE06": 0.21, "DD-r²SCAN": 0.35, "HISS": 0.49, "r²SCAN": -0.29}, "distance_between_the_minima_u½Å": {"HSE06": 2.43, "DD-r²SCAN": 2.42, "HISS": 2.33, "r²SCAN": 2.55}, "longest_move_of_an_atom_Å": {"HSE06": 0.22, "DD-r²SCAN": 0.22, "HISS": 0.23, "r²SCAN": 0.22}, "part_of_each_relaxation_energy_from_ions_beyond_the_cell_eV": 0.14, "states": [{"charge": 4, "net_spin_μB": 0, "structure_in_HSE06": "One Pt lies between the sites, with 6 N at 2.06 to 2.34 Å and 3 Ga at 2.40 to 2.46 Å. Of the host's other atoms, these have drawn together: Ga–Ga from 3.18 to 2.61 Å and Ga–N from 3.23 to 2.18 Å. Of the host's other atoms, these have drawn apart: Ga–N from 1.95 to 3.01 Å.", "relaxation_energy_eV": {"HSE06": 0.93, "DD-r²SCAN": 0.94, "HISS": 1.04, "r²SCAN": 0.78}, "phonon_energy_meV": {"HSE06": 37, "DD-r²SCAN": 37, "HISS": 40, "r²SCAN": 32}, "Huang_Rhys_factor": {"HSE06": 23.0, "DD-r²SCAN": 23.0, "HISS": 24.0, "r²SCAN": 21.0}}, {"charge": 3, "net_spin_μB": 1, "structure_in_HSE06": "One Pt lies between the sites, with 6 N at 2.05 to 2.40 Å and 4 Ga at 2.40 to 2.71 Å. Of the host's other atoms, these have drawn together: Ga–Ga from 3.18 to 2.62 Å and Ga–N from 3.23 to 2.22 Å. Of the host's other atoms, these have drawn apart: Ga–N from 1.95 to 3.05 Å.", "relaxation_energy_eV": {"HSE06": 0.97, "DD-r²SCAN": 0.98, "HISS": 1.06, "r²SCAN": 0.87}, "phonon_energy_meV": {"HSE06": 35, "DD-r²SCAN": 35, "HISS": 39, "r²SCAN": 31}, "Huang_Rhys_factor": {"HSE06": 25.0, "DD-r²SCAN": 25.0, "HISS": 25.0, "r²SCAN": 25.0}}], "electron_capture": {"reaction": "Pt_i(+4) + e⁻ → Pt_i(+3)", "centre": "attractive", "energy_released_eV": {"HSE06": 3.0, "DD-r²SCAN": 3.34, "HISS": 3.57, "r²SCAN": 2.65}, "barrier_rests_on_an_extended_curve_in": "HSE06, DD-r²SCAN, HISS and r²SCAN", "Marcus's_barrier_eV": {"HSE06": 1.1, "DD-r²SCAN": 1.48, "HISS": 1.51, "r²SCAN": 1.02}, "emitted_light_eV": {"HSE06": 2.03, "DD-r²SCAN": 2.36, "HISS": 2.51, "r²SCAN": 1.78}, "its_width_at_0_K_eV": {"r²SCAN": 0.4}, "doubts_on_the_cross_section": "In HSE06 the capture releases over three times its relaxation energy, where one vibration gives far too little, and other routes usually take over. An attractive centre often captures much faster through its hydrogen-like states.", "direct_multiphonon_cross_section_at_300_K_cm²": {"HSE06": 1.7e-23, "DD-r²SCAN": "under 1e-24", "HISS": "under 1e-24", "r²SCAN": 1.5e-23}, "in_HSE06": {"coupling_eV_per_u½Å": 0.047, "coupling_taken_at": "Pt_i(+3)", "Sommerfeld_factor_at_300_K": 29.0, "coefficient_at_300_K_cm³_per_s": 4.3e-16, "cross_section_cm²": {"150 K": 1.2e-24, "450 K": 3.3e-22}, "its_activation_energy_near_300_K_eV": 0.16}}, "hole_capture": {"reaction": "Pt_i(+3) + h⁺ → Pt_i(+4)", "centre": "repulsive", "energy_released_eV": {"HSE06": 0.21, "DD-r²SCAN": 0.35, "HISS": 0.49, "r²SCAN": -0.29}, "barrier_on_the_curves_eV": {"HISS": 0.08}, "Marcus's_barrier_eV": {"HSE06": 0.14, "DD-r²SCAN": 0.1, "HISS": 0.08, "r²SCAN": 0.37}, "absorbed_light_that_frees_the_carrier_eV": {"HSE06": 1.18, "DD-r²SCAN": 1.33, "HISS": 1.55, "r²SCAN": 0.58}, "doubts_on_the_cross_section": "A point charge overstates the repulsion of so heavy or weakly screened a carrier.", "direct_multiphonon_cross_section_at_300_K_cm²": {"HSE06": "under 1e-24", "DD-r²SCAN": 2e-24, "HISS": 2.9e-24, "r²SCAN": "under 1e-24"}, "in_HSE06": {"coupling_eV_per_u½Å": 0.0052, "coupling_taken_at": "Pt_i(+3)", "Sommerfeld_factor_at_300_K": 1.5e-06}}, "agreement_between_methods": {"the_level_lies": {"in the gap's lower half": "HSE06, DD-r²SCAN and HISS", "outside the gap": "r²SCAN"}, "the_lower_barrier_on_the_curves_is": {"the hole's": "HSE06, DD-r²SCAN, HISS and r²SCAN"}, "the_electron's_capture_is": {"inverted": "HSE06, DD-r²SCAN, HISS and r²SCAN"}, "the_hole's_capture_is": {"not inverted": "HSE06, DD-r²SCAN, HISS and r²SCAN"}, "range_of_λ_among_the_hybrids_as_percent_of_its_mean": 10}, "atoms_in_HSE06": {"orbital_that_takes_the_carrier": "By Löwdin's projections at x = 0.5 and one k-point, which can make like atoms differ, it has 36% on Pt1 (mostly d), 17% on N5 (mostly p) and 15% on N2 (mostly p), and 3% on the half of the atoms that is furthest from the defect.", "bonds_and_near_distances_that_change_most_Å_from_+4_to_+3": ["N2–Pt1 2.136 → 2.368", "N5–Pt1 2.177 → 2.389", "N2–Ga5 2.183 → 1.981", "Ga4–N5 2.109 → 1.993", "Ga3–Pt1 2.463 → 2.398", "N6–Pt1 2.336 → 2.396"], "columns": "atom | place at x = 0, in Å from the defect's middle | move to x = 1, in Å | moments at x = 0 and 1, in μB | Bader charges likewise", "nearest_atoms": ["Pt1 | 0.00 0.00 0.00 | 0.05 -0.04 0.02 | 0.00 0.46 | 0.85 0.59", "N6 | -1.68 0.96 -1.31 | 0.00 -0.01 0.00 | 0.00 0.01 | -1.56 -1.58", "Ga1 | -0.19 2.24 -0.86 | 0.05 -0.06 -0.02 | 0.00 0.00 | 1.68 1.67", "Ga2 | -2.04 -0.95 -0.86 | 0.01 0.01 0.09 | 0.00 0.00 | 1.68 1.67", "Ga3 | 1.62 -0.93 -1.60 | 0.01 0.10 0.01 | 0.00 0.00 | 1.67 1.65", "Ga4 | 1.43 1.10 -3.43 | 0.02 0.04 -0.04 | 0.00 0.02 | 1.69 1.69", "Ga5 | -3.41 -1.80 1.88 | -0.01 0.00 0.02 | 0.00 0.03 | 1.69 1.69"]}, "curves_in_HSE06": {"columns": "x | Q in u½Å | the cell's energy in eV above its own minimum, of Pt_i(+4) | of Pt_i(+3). Brackets mark a point that the curve leaves out, as one charge's electrons are changing their state there or before it, and a dash one that wasn't obtained.", "points": ["-1.42 | -3.45 | 2.639 | –", "-1.09 | -2.65 | 1.433 | –", "-0.75 | -1.83 | 0.630 | –", "-0.40 | -0.97 | 0.163 | (1.192)", "0.00 | 0.00 | 0.000 | (0.828)", "0.25 | 0.61 | 0.056 | 0.475", "0.50 | 1.22 | 0.215 | 0.212", "0.75 | 1.82 | 0.463 | 0.053", "1.00 | 2.43 | 0.789 | 0.000", "1.41 | 3.41 | 1.446 | 0.143", "1.83 | 4.44 | (2.196) | 0.607", "2.25 | 5.47 | (2.942) | 1.412", "2.68 | 6.51 | – | 2.585"]}, "host_crystal": {"primitive_cell_Å": ["3.1839 0.0000 0.0000", "-1.5920 2.7574 0.0000", "0.0000 0.0000 5.1846"], "supercell_matrix": [[3, -1, 1], [-2, -3, 2], [1, -2, -2]], "nearest_image_Å": 12.6, "means_over_directions_in_r²SCAN": {"optical_permittivity": 5.43, "static_permittivity": 9.95, "mean_longitudinal_optical_phonon_meV": 91}, "masses_of_one_band_and_valley_in_HSE06": {"electron": {"density_of_states": 0.2, "harmonic_mean": 0.2}, "hole": {"density_of_states": 1.4, "harmonic_mean": 0.51}}}, "notes_on_the_results": {"notes_with_values_in_HSE06_unless_they_name_another_method": ["Pt_i(+3) is never the lowest charge (a negative U), by at least 0.15 eV: +4 and +2 are equal at 0.06 eV from the valence band's edge.", "In HSE06, DD-r²SCAN and HISS the carrier changes its orbital on the defect between the minima. The curves keep to one orbital, so barriers beyond that change are less sure.", "In r²SCAN the level lies outside the gap, so one of the two charges would give up its carrier to a band."]}, "run_times": ["HSE06 relaxation and search for lower electronic states in our DFT code, 3 runs (157 atoms): 21 to 36 s each on one H100.", "HSE06 in our DFT code: both charges' relaxations, the points of both curves, and the searches for lower electronic states (157 atoms): 186 s on one H100.", "HSE06 relaxation of the perfect supercell, and band edges in the primitive cell, in our DFT code (156 atoms): 19 s on one H200.", "HSE06 electron–phonon couplings with the band edges in our DFT code (157 atoms): 118 s on one H100.", "DD-r²SCAN in our DFT code: both charges' relaxations, the points of both curves, and the searches for lower electronic states (157 atoms): 281 s on one H100.", "DD-r²SCAN relaxation of the perfect supercell, and band edges in the primitive cell, in our DFT code (156 atoms): 23 s on one H200.", "HISS in our DFT code: both charges' relaxations, the points of both curves, and the searches for lower electronic states (157 atoms): 245 s on one H100.", "HISS relaxation of the perfect supercell, and band edges in the primitive cell, in our DFT code (156 atoms): 28 s on one H200.", "r²SCAN in our DFT code: both charges' relaxations, the points of both curves, and the searches for lower electronic states (157 atoms): 973 s on 32 vCPUs (AMD EPYC 9755).", "r²SCAN relaxation of the perfect supercell, and band edges in the primitive cell, in our DFT code (156 atoms): 24 s on 32 vCPUs (AMD EPYC)."]}